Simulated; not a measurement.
{"formula": "NpH3F9", "space_group": "Cc", "property": "Mössbauer parameters", "of": {"nucleus": "237Np"}, "method": {"name": "r²SCAN+rVV10", "program": "dft", "known_error": "In our tests its isomer shifts missed 6 measured ones by 6 mm/s on average, of a range of 92."}, "notes": ["The parameters are for atoms at rest. They are calculated with harder PAW data than usual. Velocities are for the γ ray of 59.54 keV. The coupling is eQVzz, for the ground level's tabulated quadrupole moment Q of +3886 mb (Stone, IAEA, INDC(NDS)-0833, 2021).", "The isomer shift is against NpAl₂, from the density at the nucleus by a straight line that is fitted to the measured shifts of 6 sites. So few sites, of which only one is in a metal, make the known error itself unsure. The one of Np(VI) was missed by 16 mm/s when it was left out of the fit. We haven't compared this nucleus's calculated couplings with measured ones.", "Spin–orbit coupling is left out, which can move the gradients at and beside Np. In our tests it moved some heavy elements' by next to nothing, and Bi's in Bi₂Se₃ by over half.", "The gradients are those of the magnetic state, whose order, uneven filling of the orbitals or slight distortion can give a site a gradient or an asymmetry that the structure's symmetry forbids.", "The remaining notes are on the crystal's structure and ground state.", "A partly filled 5f shell has several states in r²SCAN, and a calculation can end in one that is up to 0.1 eV per atom above the lowest, with another gap and another ranking of the magnetic orders.", "The ground state's moments on neptunium are the spins alone, without the orbital moments that spin–orbit coupling brings. The real moments on neptunium, and their order, may be quite different, or they may vanish.", "r²SCAN puts the filled 5f levels of neptunium too high and the empty ones too low, so the real gap may be much wider than r²SCAN's, as it was by 1.5 to 2 eV in our tests of three dioxides.", "With spin–orbit coupling a gap in r²SCAN+rVV10 is usually too narrow, so it needn't be nearer the real one than the gap without.", "r²SCAN+rVV10 can choose the wrong magnetic order, or give one to a crystal that really has none."], "caution": "The crystal's structure or ground state is in some doubt; see the notes after the results.", "values": {"sites": {"Np": {"isomer_shift_mm_per_s": -66, "quadrupole_coupling_mm_per_s": null}}}, "structure": {"cell": {"a": 12.745, "b": 7.633, "c": 8.943, "beta": 122.53}, "sites": [["Np", "4a", 0, 0.2478, 0], ["H", "4a", 0.2228, 0.2305, 0.6483], ["H", "4a", 0.248, 0.0348, 0.5072], ["H", "4a", 0.2529, 0.1989, 0.8967], ["F", "4a", 0.0058, 0.3384, 0.2132], ["F", "4a", 0.119, 0.057, 0.1458], ["F", "4a", 0.1394, 0.4046, 0.0515], ["F", "4a", 0.2314, 0.1603, 0.5055], ["F", "4a", 0.2165, 0.2895, 0.7398], ["F", "4a", 0.2758, 0.1458, 1.0106], ["F", "4a", 0.3615, 0.4126, 0.4452], ["F", "4a", 0.3819, 0.0596, 0.3569], ["F", "4a", 0.4962, 0.344, 0.2886]], "relaxed_in": "r²SCAN+rVV10", "starting_structure": "a calculated one from the Alexandria database"}, "ground_state": {"method": "r²SCAN+rVV10", "program": "dft", "energy_above_hull_meV_per_atom": 28, "magnetic_order": "ferromagnetic", "kind_of_order_is_decided_in_this_method": false}, "notes_on_the_results": {"notes": ["At Np the calculation gives a quadrupole coupling eQVzz of −17.62 mm/s, from Vzz = −9.00 at 58° to its shortest bond (to F) and η = 0.53, with Vzz in 10²¹ V/m².", "No quadrupole coupling is given as a value, since the f shell may be partly filled, and this calculation can't be relied on for which of its orbitals are filled.", "No hyperfine field is given, since at Np it usually comes mostly from the 5f electrons' orbital moment, which needs spin–orbit coupling.", "The remaining notes are on the crystal's structure and ground state.", "The magnetic order is undecided, since the lowest states are too close to rank with confidence."]}, "run_times": {"this_property": ["r²SCAN+rVV10 single point with electric field gradients (26 atoms, 5×5×5 k-mesh, spin-polarised, 800 eV cutoff): 3.6 min on 16 vCPUs (Intel Xeon)."]}}